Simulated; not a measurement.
{"formula": "Hf4ZnGaC2", "space_group": "P-6m2", "property": "Bader charges", "method": {"name": "r²SCAN, with Bader's analysis of the density", "program": "our DFT code", "known_error": "In our tests on over 100 crystals, our DFT code's and VASP's mean charges of an element differed by 0.01 e in the median, and by about 0.3 e at most, in perchlorates, where our DFT code's match a calculation with all the electrons."}, "notes": ["A Bader charge is not an oxidation state: in a salt it's usually smaller, and in an alloy it also counts how the atoms share the space.", "Our own script averages the atoms' charges, and gives any maximum of the density on a bond between two like atoms of a non-metal or metalloid to those atoms.", "Electrons between the atoms, as in an electride, count as an atom's unless the density has a maximum there.", "The values leave out spin–orbit coupling."], "structure": {"cell": {"a": 3.267, "c": 14.077}, "sites": [["Hf", "2g", 0, 0, 0.3406], ["Hf", "2h", "1/3", "2/3", 0.1624], ["Zn", "1a", 0, 0, 0], ["Ga", "1d", "1/3", "2/3", 0.5], ["C", "2i", "2/3", "1/3", 0.252]], "relaxed_in": "r²SCAN", "starting_structure": "a calculated one from the Open Quantum Materials Database"}, "values": {"mean_charges_e": {"Hf": 1.66, "Zn": -1.04, "Ga": -1.09, "C": -2.26}, "mean_basin_volumes_Å3": {"Hf": 13.9, "Zn": 23.4, "Ga": 23.7, "C": 13.8}}, "ground_state": {"method": "r²SCAN", "program": "our DFT code", "energy_above_hull_meV_per_atom": 70, "magnetic_order": "none"}, "run_times": {"this_property": ["Our DFT code, r²SCAN single point with Bader charges (8 atoms, 900 k-points): 44 s on 4 vCPUs (AMD EPYC)."]}}